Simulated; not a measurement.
{"title": "On bare wurtzite ZnO(10-10), one Zn atom takes 2 Cl and then 1 NH₃", "sort": "ligand addition", "process": "A model of a step in thermal atomic layer etching. Materials and reagents are varied systematically, so this pair needn't be a known or workable etch.", "surface": "bare wurtzite ZnO(10-10). The reacting atom is one of the top Zn atoms, chosen for its low coordination. It starts with 3 O as neighbours.", "notation": "Each energy is that of its equation's right side less the left, so it's negative where energy is released. What isn't in square brackets is a gas.", "series": [{"series": "On oxides, a metal atom takes 2 Cl and then 1 NH₃", "what_changes": "the surface", "here": "bare wurtzite ZnO(10-10)"}, {"series": "On bare wurtzite ZnO(10-10), one Zn atom takes 2 Cl and then 1 of a neutral base", "what_changes": "the ligand", "here": "NH₃"}, {"series": "On bare wurtzite ZnO(10-10), one Zn atom takes 2 Cl and then one NH₃ after another", "what_changes": "their number", "here": 1}], "method": {"slab": "The slab was cut from the bulk crystal, with 4 bilayers, of which the lowest 2 are held. Its back is bare and relaxed. For this record DFT relaxed all but the 64 held atoms of the slab's 128 (Zn₆₄O₆₄), in a periodic cell of 12.23 by 12.23 Å at 116° (1.34 nm²) that is 30 Å high.", "dft": "Plane-wave PAW DFT in our DFT code, with a cutoff of 570 eV (around which the plane waves fade out), the Γ point alone, Gaussian smearing of 0.02 eV and a dipole correction. Each gas is one molecule in a box, at the same cutoff. Structures were converged on r²SCAN+rVV10's own forces, to 0.03 eV/Å unless a doubt says otherwise, by our optimiser, in which a learned potential only chooses the next point. Each energy is then a single point with a search for lower electronic states, magnetic ones included. The values in HSE06-D3(BJ), rev-vdW-DF2, RPBE and ωB97M-V are such single points on r²SCAN+rVV10's structures, and not those methods' own minima or saddles. RPBE has no dispersion term, so can put a state that dispersion binds, as it does a large adsorbed molecule, far too high.", "search": "Each changed surface was searched with the potential PET-MAD-S 1.6, learned from r²SCAN without spin, with D3(BJ) added, in 480 to 720 relaxations from random starts, short hot dynamics, ligands placed anew, hops of anions and hops of protons. Only forms in which every ligand is whole and bonded to the reacting atom, and no other metal atom has moved by over 1.6 Å, were counted. Those counts include a deeper search, from new starts and with more moves of anions, for the surface with 2 Cl on its Zn atom and 2 H on its O atoms, the surface with 2 Cl and 1 NH₃ on its Zn atom and 2 H on its O atoms and the surface without its Zn atom and with 2 H in its place. Some of its starts had the Cl and OH where other ligands' searches had put them. The vacancy was also searched without the limit on moves, which gained 0.1 eV at most. Molecules' shapes and spins were searched with the learned potential OrbMol-v2. DFT relaxed the lowest one or few of each, and its own lowest is given. A lower form may exist.", "crystal": "The bulk crystal is ZnO in the space group P6_3mc, relaxed in r²SCAN+rVV10, with a 7×7×4 mesh of k-points."}, "known_errors": ["This sort of step hasn't been checked against measurements on surfaces.", "A search with twice the effort and another seed led DFT to a form of one of the changed surfaces over 0.1 eV lower in 11 of 46 repeated cases (by up to 1.33 eV). Those repeats were made without any deeper search. On halides, slabs with 1.5 to 2.1 times the atoms changed 12 cases' energies by 0.076 eV on average (2.1% of their mean size), and by at most 0.22. VASP, on the same structures and where it found the same total moments, changed 26 cases' energies by 0.035 eV on average (1.3% of their mean size), and by at most 0.18. A finer k-mesh changed 24 cases' energies by 0.007 eV on average (0.2% of their mean size), and by at most 0.08.", "With two or more ligands on the atom, one search alone can miss a far lower form. ", "Molecules and crystals passed our check of the changes between like cases, against measured or tabulated enthalpies, which include the vibrations that these energies lack. r²SCAN+rVV10's mean errors, with their shares of the enthalpies' mean size, were 0.17 eV (5%) for 19 sublimations of halides, 0.10 eV (9%) for 13 gaseous dimers and adducts, 0.31 eV (33%) for 9 gas reactions that each exchange two to four F for Cl (half of it from InF₃ alone) and 0.33 eV (35%) for 4 reactions that form gaseous acetylacetonates. In the first two groups its values mostly lie above the enthalpies. On r²SCAN+rVV10's structures the four shares were 4, 8, 50 and 52% in HSE06-D3(BJ); 11, 10, 39 and 46% in rev-vdW-DF2; 43, 42, 41 and 53% in RPBE; 4, 5, 35 and 24% in ωB97M-V.", "Energies are electronic ones, extrapolated to no smearing, with no zero-point, thermal or entropy terms and no spin–orbit coupling. They hold for this slab and coverage, and the slab's size wasn't varied for this case.", "These are differences between minima. No barrier was calculated, nor any decomposition of the ligands, and each gas is the one written molecule, though some would condense or form larger ones."], "values": [{"quantity": "energy to take up the last ligand", "definition": "[the surface with 2 Cl on its Zn atom and 2 H on its O atoms] + NH₃ → [the surface with 2 Cl and 1 NH₃ on its Zn atom and 2 H on its O atoms]", "eV": {"r²SCAN+rVV10": -1.17, "HSE06-D3(BJ)": -1.2, "rev-vdW-DF2": -1.16, "RPBE": -0.97, "ωB97M-V": -1.1}, "agreement": "The 4 methods with dispersion agree on the sign, and span 0.10 eV, or 9% of r²SCAN+rVV10's value. RPBE, without dispersion, has the same sign as r²SCAN+rVV10."}, {"quantity": "energy for the atom to leave with its ligands", "definition": "[the surface with 2 Cl and 1 NH₃ on its Zn atom and 2 H on its O atoms] → [the surface without its Zn atom and with 2 H in its place] + ZnCl₂(NH₃)", "eV": {"r²SCAN+rVV10": 3.3, "HSE06-D3(BJ)": 3.36, "rev-vdW-DF2": 2.87, "RPBE": 1.79, "ωB97M-V": 3.25}, "agreement": "The 4 methods with dispersion agree on the sign, and span 0.49 eV, or 15% of r²SCAN+rVV10's value. RPBE, without dispersion, has the same sign as r²SCAN+rVV10."}, {"quantity": "energy of the whole removal from this site", "definition": "[the starting surface] + 2 HCl + NH₃ → [the surface without its Zn atom and with 2 H in its place] + ZnCl₂(NH₃)", "eV": {"r²SCAN+rVV10": -2.1, "HSE06-D3(BJ)": -2.11, "rev-vdW-DF2": -2.06, "RPBE": -2.25, "ωB97M-V": -2.16}, "agreement": "The 4 methods with dispersion agree on the sign, and span 0.10 eV, or 5% of r²SCAN+rVV10's value. RPBE, without dispersion, has the same sign as r²SCAN+rVV10."}, {"quantity": "energy of the whole removal from the bulk crystal", "definition": "[one Zn atom's share of the bulk crystal] + 2 HCl + NH₃ → ZnCl₂(NH₃) + H₂O", "eV": {"r²SCAN+rVV10": -0.86, "HSE06-D3(BJ)": -0.95, "rev-vdW-DF2": -0.96, "RPBE": -1.49, "ωB97M-V": -0.9}, "agreement": "The 4 methods with dispersion agree on the sign, and span 0.10 eV, or 12% of r²SCAN+rVV10's value. RPBE, without dispersion, has the same sign as r²SCAN+rVV10."}], "notes": ["With 2 Cl, a ligand is mainly bonded to a neighbouring Zn atom.", "In the search for the surface with 2 Cl and 1 NH₃ on its Zn atom and 2 H on its O atoms, the learned potential met a form 0.26 eV below its own lowest, in which a ligand was no longer bonded to the reacting atom, and which DFT didn't calculate. That form was passed over, so the state may be metastable.", "With 2 Cl and 1 NH₃, the Zn atom has moved 6.9 Å from its site, and is already partly removed."], "states": {"about": "All of these are r²SCAN+rVV10's, unless a key names another method. An atom's number is its place in the cell, and a bonded neighbour is any atom within about 1.3 times the sum of the covalent radii. A slab's gap and edges are those of the whole thin slab at its k-points, surface states and underside included, so they aren't the material's own. Where a molecule has no bound empty level, its LUMO is a state of its box. The dipole is the whole cell's, and is positive where its positive end is on top. Numbers differ from state to state. Positions are those of the reacting atom, its ligands and their bonded neighbours, or of the atoms around a vacancy, with the vacuum along +z.", "each": [{"state": "the starting surface", "formula": "Zn₆₄O₆₄", "bonded_neighbours_Å": {"Zn115": "O123 1.84, O107 1.91, O110 1.91"}, "bonds_that_tie_it_to_the_surface_Å": {"Zn115": [1.84, 1.91, 1.91]}, "bader_charges_e": {"Zn115": 1.25}, "gap_eV": {"r²SCAN+rVV10": 1.26, "HSE06-D3(BJ)": 2.55}, "band_edges_from_the_vacuum_eV": {"r²SCAN+rVV10": {"highest_filled": -5.91, "lowest_empty": -4.65}, "HSE06-D3(BJ)": {"highest_filled": -6.72, "lowest_empty": -4.17}}, "dipole_e_Å": -0.02, "positions_Å": "O107 -3.77 9.94 14.35; O110 -5.47 7.20 14.35; Zn115 -3.92 8.13 14.97; O123 -2.39 7.18 15.32"}, {"state": "the surface with 2 Cl on its Zn atom and 2 H on its O atoms", "formula": "Zn₆₄H₂O₆₄Cl₂", "other_starts_relaxed_by_dft_lie_higher_by_eV": [0.0, 0.19, 0.19], "bonded_neighbours_Å": {"Zn115": "O110 1.98, O107 2.01, O123 2.13, Cl131 2.35, Cl129 2.73", "H130": "O123 0.97", "H132": "O126 0.97"}, "bonds_that_tie_it_to_the_surface_Å": {"Zn115": [1.98, 2.01, 2.13]}, "ligands'_bonds_to_metal_atoms_Å": ["Cl: Cl129–Zn115 2.73, Cl129–Zn118 2.23", "Cl: Cl131–Zn115 2.35, Cl131–Zn116 2.36"], "rise_from_its_starting_place_Å": 0.56, "bader_charges_e": {"Zn115": 1.3, "Cl129": -0.65, "Cl131": -0.62, "sum over the ligands": -1.27}, "gap_eV": {"r²SCAN+rVV10": 1.3, "HSE06-D3(BJ)": 2.59}, "dipole_e_Å": -0.31}, {"state": "the surface with 2 Cl and 1 NH₃ on its Zn atom and 2 H on its O atoms", "formula": "Zn₆₄NH₅O₆₄Cl₂", "other_starts_relaxed_by_dft_lie_higher_by_eV": [0.2, 0.38, 0.88, 0.91, 1.08], "bonded_neighbours_Å": {"Zn115": "O125 1.93, N133 2.02, Cl130 2.31, Cl131 2.31", "H129": "O123 0.97", "H132": "O128 0.96"}, "bonds_that_tie_it_to_the_surface_Å": {"Zn115": [1.93]}, "ligands'_bonds_to_metal_atoms_Å": ["Cl: Cl130–Zn115 2.31, Cl130–Zn120 2.34", "Cl: Cl131–Zn115 2.31, Cl131–Zn117 2.37", "NH₃: N133–Zn115 2.02"], "rise_from_its_starting_place_Å": 2.16, "bader_charges_e": {"Zn115": 1.22, "Cl130": -0.64, "Cl131": -0.64, "N133": -1.18, "sum over the ligands": -1.16}, "gap_eV": {"r²SCAN+rVV10": 1.3, "HSE06-D3(BJ)": 2.59}, "band_edges_from_the_vacuum_eV": {"r²SCAN+rVV10": {"highest_filled": -5.24, "lowest_empty": -3.95}, "HSE06-D3(BJ)": {"highest_filled": -6.07, "lowest_empty": -3.48}}, "dipole_e_Å": 0.49, "positions_Å": "Zn115 -5.69 1.29 17.13; Zn117 -7.43 2.76 15.28; Zn120 -3.11 0.06 15.28; O123 -9.31 -3.73 15.27; O125 -5.79 1.63 15.24; O128 -1.44 -1.01 15.31; H129 -10.14 -3.23 15.17; Cl130 -3.48 0.75 17.48; Cl131 -7.19 2.97 17.63; H132 -1.15 -1.17 16.22; N133 -6.61 -0.37 17.83; H134 -7.03 -0.80 16.96; H135 -7.36 -0.16 18.48; H136 -5.99 -1.03 18.28"}, {"state": "NH₃", "formula": "NH₃", "bader_charges_e": {"N1": -1.05}}, {"state": "the surface without its Zn atom and with 2 H in its place", "formula": "Zn₆₃H₂O₆₄", "other_starts_relaxed_by_dft_lie_higher_by_eV": [0.09, 0.2], "bonded_neighbours_Å": {"H128": "O122 0.96", "H129": "O110 0.98", "O107": "Zn115 1.88, Zn104 1.93, Zn83 1.93", "O110": "H129 0.98, Zn117 1.96, Zn103 2.04, Zn86 2.06", "O122": "H128 0.96, Zn102 1.93, Zn99 1.94"}, "gap_eV": {"r²SCAN+rVV10": 1.29, "HSE06-D3(BJ)": 2.58}, "dipole_e_Å": 0.09, "positions_Å": "O107 -3.80 9.80 14.37; O110 -5.43 7.28 14.33; O122 -2.07 6.98 15.39; H128 -2.56 7.30 16.15; H129 -4.73 7.89 14.66"}, {"state": "ZnCl₂(NH₃)", "formula": "ZnNH₃Cl₂", "bonded_neighbours_Å": {"Zn1": "N4 2.10, Cl3 2.12, Cl2 2.12"}, "bader_charges_e": {"Zn1": 1.13, "Cl2": -0.63, "Cl3": -0.63, "N4": -1.1}, "homo_lumo_gap_eV": {"r²SCAN+rVV10": 5.76, "HSE06-D3(BJ)": 6.26}, "positions_Å": "Zn1 7.28 8.06 8.64; Cl2 7.33 6.08 9.41; Cl3 6.26 9.91 8.54; N4 9.00 8.26 7.46; H5 9.72 8.79 7.94; H6 8.79 8.75 6.59; H7 9.39 7.35 7.23"}, {"state": "HCl", "formula": "HCl", "bonded_neighbours_Å": {"H1": "Cl2 1.28"}, "bader_charges_e": {"H1": 0.29, "Cl2": -0.29}}, {"state": "H₂O", "formula": "H₂O", "bonded_neighbours_Å": {"H1": "O2 0.96"}, "bader_charges_e": {"H1": 0.57, "O2": -1.14}}]}, "run_times": ["r²SCAN+rVV10 relaxation in our DFT code, with the learned potential PET-MAD choosing the steps, 18 runs (128 to 136 atoms): 30 to 171 s each on 16 vCPUs (AMD EPYC, Intel Xeon).", "r²SCAN+rVV10 single point in our DFT code, with a search for lower electronic states, 18 runs (128 to 136 atoms): 63 to 192 s each on 16 vCPUs (AMD EPYC, AMD EPYC 9755, Intel Xeon).", "search for low forms with the learned potential PET-MAD and D3(BJ), 17 runs (129 to 156 atoms): 736 to 4,047 s each on 16 vCPUs (AMD EPYC).", "search for low forms with the learned potential PET-MAD and D3(BJ), 3 runs (128 to 129 atoms): 1,437 to 2,413 s each on 32 vCPUs (AMD EPYC).", "rev-vdW-DF2 single point in our DFT code, with a search for lower electronic states, 5 runs (128 to 136 atoms): 40 to 83 s each on 16 vCPUs (AMD EPYC).", "RPBE single point in our DFT code, with a search for lower electronic states, 5 runs (128 to 136 atoms): 31 to 80 s each on 16 vCPUs (AMD EPYC, Intel Xeon).", "HSE06-D3(BJ) single point in our DFT code, with a search for lower electronic states, 3 runs (128 to 132 atoms): 13 to 17 s each on one H200.", "ωB97M-V single point in our DFT code, with a search for lower electronic states (128 atoms): 30 s on one H100.", "ωB97M-V single point in our DFT code, with a search for lower electronic states, 3 runs (129 to 132 atoms): 30 to 36 s each on one H200.", "HSE06-D3(BJ) single point in our DFT code, with a search for lower electronic states (136 atoms): 424 s on 16 vCPUs (AMD EPYC).", "ωB97M-V single point in our DFT code, with a search for lower electronic states (136 atoms): 912 s on 16 vCPUs (AMD EPYC).", "search for a molecule's low forms with the learned potential OrbMol-v2, 4 runs (2 to 7 atoms): 8 to 17 s each on 8 vCPUs (AMD EPYC).", "r²SCAN+rVV10 relaxation of a molecule in our DFT code, with the learned potential OrbMol-v2 choosing the steps, 4 runs (2 to 7 atoms): 13 to 24 s each on 16 vCPUs (AMD EPYC).", "r²SCAN+rVV10 single point of a molecule in our DFT code, with a search for lower electronic states, 4 runs (2 to 7 atoms): 32 to 86 s each on 8 vCPUs (AMD EPYC).", "rev-vdW-DF2 single point of a molecule in our DFT code, with a search for lower electronic states, 4 runs (2 to 7 atoms): 18 to 63 s each on 8 vCPUs (AMD EPYC).", "RPBE single point of a molecule in our DFT code, with a search for lower electronic states, 4 runs (2 to 7 atoms): 9 to 32 s each on 8 vCPUs (AMD EPYC).", "HSE06-D3(BJ) single point of a molecule in our DFT code, with a search for lower electronic states, 4 runs (2 to 7 atoms): 17 to 61 s each on 8 vCPUs (AMD EPYC, Intel Xeon).", "ωB97M-V single point of a molecule in our DFT code, with a search for lower electronic states, 3 runs (2 to 4 atoms): 60 to 68 s each on 8 vCPUs (AMD EPYC).", "HSE06-D3(BJ) single point in our DFT code, with a search for lower electronic states (129 atoms): 26 s on one H100.", "a run of our DFT code that needed more memory (7 atoms): 89 s on 8 vCPUs (AMD EPYC).", "ωB97M-V single point of a molecule in our DFT code, with a search for lower electronic states (7 atoms): 16 s on one H200.", "r²SCAN+rVV10 single point of the bulk crystal in our DFT code, with a search for lower electronic states (4 atoms): 4 s on 16 vCPUs (AMD EPYC).", "rev-vdW-DF2 single point of the bulk crystal in our DFT code, with a search for lower electronic states (4 atoms): 4 s on 16 vCPUs (AMD EPYC).", "RPBE single point of the bulk crystal in our DFT code, with a search for lower electronic states (4 atoms): 4 s on 16 vCPUs (AMD EPYC).", "HSE06-D3(BJ) single point of the bulk crystal in our DFT code, with a search for lower electronic states (4 atoms): 14 s on one H200.", "ωB97M-V single point of the bulk crystal in our DFT code, with a search for lower electronic states (4 atoms): 14 s on one H100."]}